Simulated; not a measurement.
{"material": "amorphous Ta₈₀Si₁₂Zn₈ oxide", "family": "optical oxide films and glasses", "design": {"base": "Ta", "second": "Si", "second_percent": 12, "third": "Zn", "third_percent": 8, "fourth": null, "fourth_percent": 0}, "nominal_atomic_percent": {"O": 69.88, "Si": 3.61, "Ta": 24.1, "Zn": 2.41}, "method": "One cell of this glass, which learned potentials quenched from the melt and DFT then relaxed. One cell's values scatter about the glass's. Springs kept the hot anions from pairing. So fast a quench leaves more disorder than a real glass has, and the composition may really crystallise or unmix. VASP then calculated the cells in r²SCAN+rVV10 at one k-point, without spin. A cell counts as relaxed if no force is over 0.15 eV/Å. A learned potential proposes how the ions follow a strain or a field, and directions in which it slides are pinned. That can leave one cell's modulus a fifth too high. The moduli are Voigt's averages, an upper bound. Neighbours are counted within 1.32 times the cation's usual distance to its three nearest anions, and their means are over the cations. The mean bond length averages each kind of bond's median. The formation energy is from the elements' crystals and molecules, whose runs had their own cutoff and k-meshes, with no correction. The electrons' responses are plain r²SCAN's. The spectrum is of independent electrons on a finer mesh, with the empty bands raised by HSE06's shift. Tauc's line is fitted where α is 30,000 to 200,000 per cm, and no gap is given where it ends well below the cells' lowest transitions. The index is at 633 nm, from ε∞ in a finite field, with that spectrum's dispersion.", "check_against_measurements": {"summary": "Against measurements on dense films and bulk glasses of oxides and oxynitrides, this method's mean error, and its root-mean-square error in a change, were: density 1% low and 5% (45 cases); Young's modulus 18% low and 21% (29 cases); index 1% high and 3% (34 cases); dielectric constant κ 3% low and 37% (76 cases); Tauc gap 13% low and 23% (31 cases, and 1 with no value). Over amorphous materials of all sorts, they were 1% high and 2% for 50 bond lengths, and 1% high and 13% for 53 coordination numbers. No formation energy or thermal conductivity was compared.", "properties": {"density": {"bar": "met", "least_change_taken_as_resolved": "12%"}, "Young's modulus": {"bar": "missed, with an error in a change of 21% (23% among films), against a bar of 11% and 64% for predicting no change", "least_change_taken_as_resolved": "26%"}, "refractive index": {"bar": "missed, with an error in a change of 4.1% among films, against a bar of 3.5% and 19% for predicting no change", "least_change_taken_as_resolved": "7%"}, "dielectric constant κ": {"bar": "missed, with an error in a change of 37% (45% among films), against a bar of 15% and 90% for predicting no change", "least_change_taken_as_resolved": "57%"}, "Tauc gap": {"bar": "missed, with an error in a change of 23%, against a bar of 9% and 39% for predicting no change", "least_change_taken_as_resolved": "26%"}, "mean bond length": {"bar": "missed, with an error in a change of 2.7% among films, against a bar of 2% and 22% for predicting no change", "least_change_taken_as_resolved": "4%"}, "mean coordination number": {"bar": "missed, with an error in a change of 13% (15% among films), against a bar of 10% and 69% for predicting no change", "least_change_taken_as_resolved": "17%"}}}, "atoms_in_the_cell": {"O": 69, "Si": 3, "Ta": 24, "Zn": 3}, "density_g_per_cm3": 7.194, "youngs_modulus_gpa": 105.602, "mean_coordination": 5.367, "mean_bond_length_angstrom": 1.931, "formation_energy_ev_per_atom": -2.946, "static_dielectric_constant": 19.744, "refractive_index": 2.09, "tauc_gap_ev": 4.701, "bulk_modulus_gpa": 90.312, "shear_modulus_gpa": 40.457, "electronic_dielectric_constant": 4.192, "hse06_gap_between_levels_at_gamma_ev": 4.507, "failures": [], "structure_from_the_learned_potential": {"cubic_cell_side_angstrom": 10.98, "positions_angstrom": {"O": [[2.102, 10.051, 5.591], [6.012, 3.875, 7.444], [5.458, 8.888, 1.536], [9.33, 3.753, 2.635], [7.583, 1.613, 3.606], [0.491, 0.968, 6.81], [3.929, 0.09, 1.443], [7.004, 4.23, 3.778], [9.918, 5.813, 10.62], [8.277, 0.627, 6.404], [5.816, 10.158, 3.84], [9.962, 1.082, 1.842], [6.424, 9.868, 6.471], [4.357, 8.437, 5.458], [10.818, 3.471, 7.318], [10.504, 3.361, 10.924], [2.296, 2.192, 5.698], [3.101, 2.464, 8.609], [2.556, 6.22, 5.659], [5.454, 8.07, 8.792], [3.602, 7.027, 1.021], [1.889, 7.972, 7.099], [6.142, 7.024, 0.107], [7.963, 7.193, 9.112], [0.4, 9.79, 8.487], [8.615, 4.861, 7.33], [8.899, 8.389, 0.412], [1.547, 1.713, 0.809], [4.573, 5.14, 10.205], [1.253, 5.205, 0.863], [0.64, 1.646, 9.219], [8.402, 2.297, 8.655], [0.0, 8.416, 5.405], [9.298, 6.127, 4.827], [9.031, 0.609, 10.572], [5.26, 5.009, 1.831], [2.225, 8.097, 3.414], [7.136, 3.382, 1.318], [7.888, 5.925, 1.781], [2.165, 0.56, 3.301], [4.997, 1.86, 2.842], [0.619, 4.424, 4.878], [8.089, 8.467, 4.205], [10.942, 6.217, 7.031], [3.952, 2.906, 0.546], [1.061, 7.946, 0.738], [2.503, 3.082, 3.188], [5.694, 7.189, 3.651], [9.278, 3.069, 5.212], [7.446, 10.045, 9.032], [1.253, 4.682, 9.334], [10.19, 9.273, 2.745], [7.287, 4.914, 10.162], [5.832, 1.506, 5.65], [10.926, 6.701, 2.88], [2.699, 5.554, 3.234], [4.452, 3.812, 4.879], [6.172, 2.651, 9.812], [6.074, 0.912, 8.037], [6.745, 7.445, 6.38], [3.043, 8.743, 9.997], [9.055, 8.616, 7.287], [10.581, 0.859, 4.375], [0.517, 7.414, 9.131], [7.746, 10.389, 1.942], [2.31, 4.252, 6.899], [0.223, 10.377, 0.12], [3.265, 6.418, 8.662], [6.277, 0.482, 0.224]], "Si": [[7.848, 4.4, 2.385], [0.225, 4.809, 10.652], [6.725, 0.495, 6.582]], "Ta": [[5.6, 3.838, 0.249], [2.539, 4.294, 4.678], [7.273, 0.821, 9.699], [5.713, 10.617, 1.972], [1.655, 6.681, 2.103], [5.847, 2.753, 4.22], [3.019, 1.69, 1.977], [9.86, 7.822, 4.04], [5.307, 6.867, 1.856], [2.592, 8.211, 5.247], [6.272, 8.566, 4.863], [1.812, 5.974, 7.552], [10.87, 8.336, 7.451], [1.184, 8.931, 10.15], [4.325, 7.222, 9.968], [9.328, 2.023, 3.473], [1.368, 0.659, 4.994], [7.187, 8.457, 7.921], [8.244, 6.659, 10.884], [9.962, 4.71, 5.882], [7.491, 3.971, 8.498], [9.393, 10.083, 1.271], [1.421, 2.479, 7.578], [10.861, 1.498, 10.885]], "Zn": [[9.599, 1.752, 7.008], [4.86, 2.456, 7.97], [2.972, 3.869, 10.01]]}}, "structure_relaxed_by_dft": {"cubic_cell_side_angstrom": 10.975, "positions_angstrom": {"O": [[2.113, 10.04, 5.581], [6.004, 3.852, 7.442], [5.541, 8.868, 1.579], [9.315, 3.772, 2.641], [7.543, 1.627, 3.573], [0.497, 0.938, 6.808], [3.948, 0.067, 1.475], [6.987, 4.255, 3.794], [9.905, 5.811, 10.639], [8.26, 0.66, 6.38], [5.819, 10.168, 3.873], [9.97, 1.097, 1.842], [6.443, 9.849, 6.466], [4.369, 8.431, 5.463], [10.823, 3.468, 7.287], [10.492, 3.376, 10.955], [2.246, 2.195, 5.644], [3.076, 2.446, 8.626], [2.561, 6.208, 5.652], [5.464, 8.023, 8.763], [3.651, 7.038, 1.023], [1.881, 7.946, 7.103], [6.163, 7.034, 0.075], [7.989, 7.185, 9.096], [0.442, 9.8, 8.466], [8.609, 4.853, 7.336], [8.885, 8.393, 0.437], [1.552, 1.693, 0.764], [4.57, 5.143, 10.19], [1.292, 5.223, 0.83], [0.581, 1.68, 9.189], [8.411, 2.292, 8.669], [0.023, 8.38, 5.397], [9.289, 6.119, 4.812], [9.013, 0.611, 10.587], [5.225, 4.984, 1.831], [2.265, 8.093, 3.402], [7.138, 3.398, 1.314], [7.804, 5.96, 1.806], [2.096, 0.578, 3.266], [4.972, 1.898, 2.848], [0.612, 4.445, 4.878], [8.085, 8.45, 4.163], [10.93, 6.206, 7.05], [3.943, 2.889, 0.53], [1.101, 7.979, 0.746], [2.509, 3.087, 3.152], [5.689, 7.146, 3.671], [9.26, 3.068, 5.198], [7.431, 10.032, 9.034], [1.221, 4.676, 9.313], [10.223, 9.28, 2.76], [7.278, 4.909, 10.172], [5.796, 1.475, 5.627], [10.951, 6.699, 2.86], [2.715, 5.544, 3.222], [4.431, 3.821, 4.896], [6.175, 2.644, 9.805], [6.063, 0.901, 8.033], [6.76, 7.415, 6.367], [3.067, 8.753, 9.985], [9.052, 8.651, 7.267], [10.522, 0.832, 4.385], [0.47, 7.447, 9.167], [7.773, 10.413, 1.963], [2.345, 4.225, 6.89], [0.203, 10.382, 0.11], [3.21, 6.413, 8.697], [6.274, 0.485, 0.241]], "Si": [[7.83, 4.417, 2.401], [0.223, 4.817, 10.654], [6.709, 0.495, 6.57]], "Ta": [[5.594, 3.842, 0.255], [2.53, 4.284, 4.66], [7.27, 0.821, 9.703], [5.75, 10.617, 2.009], [1.702, 6.697, 2.087], [5.834, 2.771, 4.236], [3.02, 1.675, 1.963], [9.868, 7.803, 4.025], [5.382, 6.845, 1.86], [2.599, 8.199, 5.246], [6.28, 8.541, 4.861], [1.813, 5.95, 7.533], [10.87, 8.33, 7.456], [1.205, 8.957, 10.141], [4.325, 7.22, 9.973], [9.301, 2.025, 3.47], [1.326, 0.633, 4.977], [7.195, 8.457, 7.903], [8.23, 6.669, 10.871], [9.944, 4.705, 5.881], [7.482, 3.961, 8.506], [9.424, 10.077, 1.282], [1.43, 2.472, 7.561], [10.836, 1.514, 10.88]], "Zn": [[9.619, 1.723, 7.033], [4.842, 2.442, 7.992], [2.944, 3.88, 10.03]]}}, "run_times": ["melt and quench on the learned potential PET-MAD-S 1.6 (with VASP's single points, to correct its pressure), 6 runs (99 to 100 atoms): 6,594 to 7,176 s each on 4 vCPUs (AMD EPYC).", "r²SCAN+rVV10 relaxation in VASP, 6 runs (99 to 100 atoms): 624 to 4,375 s each on 16 vCPUs (AMD EPYC, Intel Xeon).", "r²SCAN response to a field in VASP, 4 runs (99 to 100 atoms): 1,636 to 3,107 s each on 16 vCPUs (AMD EPYC, Intel Xeon).", "r²SCAN+rVV10 force constants in VASP, 4 runs (99 to 100 atoms): 1,343 to 1,596 s each on 16 vCPUs (AMD EPYC, Intel Xeon).", "r²SCAN+rVV10 elastic constants in VASP, 5 runs (99 to 100 atoms): 1,626 to 2,378 s each on 16 vCPUs (AMD EPYC).", "HSE06 levels in VASP, 4 runs (99 to 100 atoms): 272 to 314 s each on 16 vCPUs (AMD EPYC, Intel Xeon).", "r²SCAN optical spectrum in VASP, 4 runs (99 to 100 atoms): 606 to 875 s each on 16 vCPUs (AMD EPYC, Intel Xeon).", "r²SCAN+rVV10 elastic constants in VASP, with no result: 2,348 s on 16 vCPUs (AMD EPYC)."]}